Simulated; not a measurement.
{"formula": "SiSeS", "space_group": "Cmmm", "property": "lattice thermal conductivity", "of": {"temperature_K": 600}, "method": {"name": "the phonons' Boltzmann equation with three-phonon, four-phonon and isotope scattering, and wave-like tunnelling between branches, on forces from r²SCAN+rVV10", "program": "The DFT code, phono3py 4.13 and FourPhonon 1.3, with our own scripts for the force constants", "known_error": "In our test of r²SCAN+rVV10 near 300 K on 14 crystals of layers or chains, and none of molecules, it was typically a factor of 1.4 from the measured value, and mostly too high."}, "notes": ["Se and S are ordered here on sites with like surroundings, over which a real sample may mix them at random. The conductivity is the ordered model's. Scattering by disorder is left out, so the disordered alloy's may be several times lower, above all where it mixes unlike masses.", "The conductivity is a mean over directions, for the perfect lattice as it is at 0 K, whether or not that survives to this temperature.", "The force constants were fitted to the forces in 156 randomly displaced supercells, with Born charges found by perturbation theory with r²SCAN.", "Across weak bonds the value is the least sure: in three layered crystals, other random supercells moved it by 11 to 24%, and the ratio of the best direction to the worst by up to 37%.", "The strongest bonds set the cubic forces' share, which says little of a loosely held atom.", "The carriers' medians are weighted by the heat that each mode carries, and that of the free path needn't be the product of the other two. These medians follow whichever modes still carry the heat, so more scattering can raise them.", "The carriers' speed along a direction is only its part that way, and the figures that name no direction are of the mean.", "Branches are counted from the lowest at each wavevector.", "The phonons' mesh has 1,862 wavevectors, and a listed mode's share of the heat is that of all its equivalent wavevectors together. The modes nearest Γ also stand for the longer waves that the mesh misses, so their shares, and those of the lowest frequencies, depend on the mesh. The four-phonon rates are sampled at random, so the lifetime and share of a mode that is scattered mostly that way can be far off.", "Tunnelling between branches is in the conductivity, and is left out of the shares of the heat and of the medians.", "Wavevectors q are in the reciprocal axes of the conventional cell.", "The remaining notes are on the crystal's structure and ground state.", "The gap in r²SCAN+rVV10 is typically 20 to 30% too narrow, by our tests."], "values": {"conductivity_W_per_m_K": 3.3, "conductivity_by_axis_W_per_m_K": {"a": 0.49, "b": 0.35, "c": 9.1}, "isotopically_pure_conductivity_W_per_m_K": 3.4, "conductivity_in_100_nm_grains_W_per_m_K": 3.0, "conductivity_by_axis_within_one_100_nm_grain_W_per_m_K": {"a": 0.45, "b": 0.32, "c": 8.1}, "frequency_below_which_heat_is_carried_in_100_nm_grains_cm-1": {"50%": 92, "90%": 379}, "percent_of_heat_by_the_lowest_three_branches_in_100_nm_grains": 30, "lattice_thermal_diffusivity_mm2_per_s": 2.1, "isochoric_heat_capacity_MJ_per_m3_K": 1.6, "heat_carriers": {"median_free_path_nm": 11, "median_speed_km_per_s": 3.1, "median_lifetime_ps": 3.1, "percent_of_heat_capacity_that_carries_half_the_heat": 4.5}, "heat_carriers_along_the_best_direction": {"median_speed_km_per_s": 3.2, "median_lifetime_ps": 3.0, "percent_of_heat_capacity_that_carries_half_the_heat": 3.7}, "heat_carriers_along_the_worst_direction": {"median_speed_km_per_s": 1.1, "median_lifetime_ps": 3.9, "percent_of_heat_capacity_that_carries_half_the_heat": 0.63}, "frequency_below_which_heat_is_carried_cm-1": {"50%": 92, "90%": 370}, "percent_of_heat_by_frequency_cm-1": {"0 to 50": 21, "50 to 100": 35, "100 to 150": 22, "150 to 200": 10, "200 to 250": 1, "250 to 300": 0, "300 to 350": 0, "350 to 400": 3, "400 to 450": 2, "450 to 500": 2, "over 500": 4}, "percent_of_heat_by_branch": {"1": 7, "2": 11, "3": 12, "4": 20, "5": 4, "6": 17, "7 to 18": 28}, "modes_that_carry_the_most_heat": [{"branch": 3, "at": "q = (1/7, 1/7, 1/19)", "equivalent_wavevectors": 8, "frequency_cm-1": 35, "speed_km_per_s": 6.2, "lifetime_ps": 4.6, "percent_of_heat": 1.1}, {"branch": 4, "at": "q = (1/7, 1/7, 2/19)", "equivalent_wavevectors": 8, "frequency_cm-1": 65, "speed_km_per_s": 5.8, "lifetime_ps": 6.1, "percent_of_heat": 1.0}, {"branch": 4, "at": "q = (1/7, 2/7, 2/19)", "equivalent_wavevectors": 8, "frequency_cm-1": 66, "speed_km_per_s": 5.6, "lifetime_ps": 4.5, "percent_of_heat": 0.7}, {"branch": 4, "at": "q = (2/7, 1/7, 2/19)", "equivalent_wavevectors": 8, "frequency_cm-1": 66, "speed_km_per_s": 5.6, "lifetime_ps": 4.4, "percent_of_heat": 0.7}, {"branch": 4, "at": "q = (1/7, 0, 2/19)", "equivalent_wavevectors": 4, "frequency_cm-1": 65, "speed_km_per_s": 5.8, "lifetime_ps": 7.3, "percent_of_heat": 0.6}, {"branch": 4, "at": "q = (0, 1/7, 2/19)", "equivalent_wavevectors": 4, "frequency_cm-1": 65, "speed_km_per_s": 5.8, "lifetime_ps": 7.2, "percent_of_heat": 0.6}, {"branch": 4, "at": "q = (1/7, 3/7, 2/19)", "equivalent_wavevectors": 8, "frequency_cm-1": 66, "speed_km_per_s": 5.5, "lifetime_ps": 4.3, "percent_of_heat": 0.6}, {"branch": 4, "at": "q = (4/7, 3/7, 2/19)", "equivalent_wavevectors": 8, "frequency_cm-1": 67, "speed_km_per_s": 5.3, "lifetime_ps": 3.9, "percent_of_heat": 0.5}], "heat_capacity_weighted_anharmonic_linewidth_percent_of_frequency": 2.9, "that_linewidth_without_four_phonon_scattering_percent": 1.4, "cubic_forces_at_classical_thermal_displacements_percent_of_harmonic": 22, "four_phonon_percent_of_heat_carrying_phonons_scattering": 30, "tunnelling_percent_of_conductivity": 4}, "structure": {"cell": {"a": 9.968, "b": 8.499, "c": 3.508}, "sites": [["Si", "4g", 0.139, 0, 0], ["Se", "4h", 0.2869, 0, 0.5], ["S", "4i", 0, 0.1907, 0]], "relaxed_in": "r²SCAN+rVV10", "starting_structure": "a calculated one from the Alexandria database"}, "ground_state": {"method": "r²SCAN+rVV10", "program": "dft", "energy_above_hull_meV_per_atom": 16, "magnetic_order": "none"}, "notes_on_the_results": {"notes": ["The conductivity would be 94% higher without four-phonon scattering, and 11% lower in the relaxation-time approximation. The rise without four-phonon scattering is more than those collisions' share suggests, partly since it rests on modes with little other scattering, which are sampled coarsely.", "The grains' walls are taken to scatter every phonon. The conductivity in grains includes 0.12 W/(m K) of tunnelling, which was calculated again with the walls' scattering added to the modes' widths. The values by axis within one grain include tunnelling.", "Tunnelling isn't calculated again for the mean values without four-phonon scattering and with one isotope of each element, but is held at 0.12 W/(m K).", "By the fitted force constants, the lowest optical mode at Γ is 39 cm⁻¹, moving the atoms mostly along b, with 80% of its kinetic energy on Se and 12% on S; and the lowest mode of the waves that double the cell, at q = (1/2, 1/2, 0), is 19 cm⁻¹, with 54% of its kinetic energy on Se, 24% on S and 21% on Si. Under 40 cm⁻¹ the fit can be off by tens of cm⁻¹, and can hide a weak instability. A mode can be low because its atoms are heavy, so these shares needn't show which atom is held most loosely.", "A separate calculation of its harmonic spectrum, by frozen waves, found no imaginary mode at its own wavevectors."]}, "run_times": {"this_property": ["Drawing of randomly displaced supercells: 2 s on 4 vCPUs (AMD EPYC).", "r²SCAN+rVV10 single point, 86 runs: from 10 s (18 atoms, 18 k-points) to 25 s (30 atoms, 2×2×2 k-mesh) on 4 vCPUs (AMD EPYC), summing to 23 min.", "r²SCAN+rVV10 single point, 74 runs: from 6 s (18 atoms, 36 k-points) to 15 s (30 atoms, 3×3×3 k-mesh) on 16 vCPUs, summing to 11 min.", "r²SCAN DFPT permittivity and Born charges with their ground state (6 atoms, 96 k-points, 324-point k-mesh for the density and further k-points of its own for the field's response): 57 s on 4 vCPUs (AMD EPYC).", "phono3py and FourPhonon, phonon Boltzmann transport with three-phonon scattering and randomly sampled four-phonon processes, after a fit of force constants to given forces (6 atoms, 1,862 three-phonon q-points): 3.4 min on 16 vCPUs (AMD EPYC).", "Together these used 5.4 vCPU-hours."]}}